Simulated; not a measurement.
{"material": "amorphous SiO₂/largely crystalline HfO₂ with an oxide layer of 75% P and 25% Li", "family": "dipole layers between amorphous silica and largely crystalline hafnia", "design": {"dopant": "Li", "codopant": "P", "share": 75}, "added_cations_1e14_per_cm2": {"Li": 1.81, "P": 5.44}, "method": "Learned potentials made this structure. NEP89 quenched the two films, and PET-MAD relaxed them, and then, with every mass set to 25 u, melted the middle of the stack at 5000 K, held it at 3200 K for 4.5 ps, cooled it to 1400 K in 9 ps and then to 100 K, and relaxed it. r²SCAN at 500 eV (PAW, Γ point, dipole correction) then relaxed it for up to 12 steps, towards 0.12 eV/Å. Atoms tagged 0 stayed where the potentials put them, and those tagged 2 moved as one body. The undoped stacks' and crystalline oxides' values were calculated beforehand in the DFT code, with the same PAW files. A threshold shift is the vacuum step of a blank, which is the same stack with a layer of HfO₂, less this stack's. In trials with P alone, no chain of bonds joined the silica to the hafnia in 3 of 16 cells. The shift of such a cell is that of two separate faces with the oxide between them, and not of a bonded gate stack.", "check_against_measurements": "This method missed its check: for six elements, differences between mean shifts were 0.32 V off, where 0.25 was allowed and predicting no change gives 0.44. That supports a large change's direction, and not its size. The other quantities are unchecked. No measured shift was compared for Li. No measured shift was compared for P.", "limits": "There is no silicon channel, gate metal or fixed charge, and the layer was put at the interface by hand. The potentials have no explicit long-range electrostatics. PET-MAD's energies favour large dipoles more than r²SCAN's do, so it probably exaggerates differences between layers. The slab's free faces can set its gap. The melt's height is fixed by an assumed volume for each oxide, which the added thickness mostly repeats.", "note": "This is one small glass. Its step scatters from glass to glass by 0.6 to 1.2 V, depending on the layer, so only the mean of many is a prediction. A state's shares are as the DFT code divides it among the atoms, and another division would give other shares.", "zero_of_the_shifts": "The blank only adds HfO₂ to HfO₂, which should shift nothing, yet its vacuum step lies 0.26 ± 0.05 V from that of the stack with no layer, for an unknown cause. So the zero of these shifts is unsure by about that much, and those from the blank were mostly more negative than the measured ones.", "threshold_shift_of_all_cells_V": {"mean": -0.681, "standard_error": 0.123, "cells": 127, "mean_from_the_stack_with_no_layer": -0.417}, "r2SCAN": {"vacuum_step_hafnia_less_silica_eV": -0.004, "slab_gap_eV": 3.867, "highest_filled_state_shares": {"O": 0.94, "Si": 0.0, "Hf": 0.05, "P": 0.0, "Li": 0.0}, "lowest_empty_state_shares": {"O": 0.73, "Si": 0.25, "Hf": 0.0, "P": 0.01, "Li": 0.01}, "threshold_shift_V": -1.141, "largest_force_left_eV_per_angstrom": 0.094, "dopants": {"Li": {"effective_coordination_number": 2.89, "oxygen_bond_angstrom": 1.968, "share_of_its_oxygens_on_Si": 0.25, "share_of_its_oxygens_on_Hf": 0.25}, "P": {"effective_coordination_number": 3.86, "oxygen_bond_angstrom": 1.536, "share_of_its_oxygens_on_Si": 0.27, "share_of_its_oxygens_on_Hf": 0.55}}, "Si_O_Si_bridges": 44, "oxygens_on_one_Si": 8, "O_O_bonds": 0}, "structure_from_the_learned_potentials": {"cell_angstrom": [10.5, 10.5, 29.0], "elements": "O O O O O O O O O Si O O Si Si O Si Si Si O O O O O O O Si O O O O O Si O O O O O O O O O O Si Si Si O Si O O O Si O O O Si Si O O Si Si Si O Si O Si Si O O Si O Si Si O Hf O O Hf Hf Hf O O Hf Hf O O O O Hf O O O O Hf Hf Hf Hf Hf O O O O Hf Hf O O O Hf O Hf O O O Hf Hf O O Hf O O Hf O Hf O O O Hf Hf O O O O O O Hf O O O O O O O O O O O P O O O O O O O O O P Li O P P P O P O Li O O O", "tags": "011011101101010001010010001001110010000111001101111111010001000001001111211122121221111211221111112221122222122211212222221212211111221222121111111111111111111111111111", "positions_angstrom": [[2.528, 2.356, 7.622], [2.521, 7.912, 11.006], [9.357, 3.191, 11.371], [9.384, 2.866, 5.349], [2.948, 0.921, 11.521], [7.537, 2.436, 9.681], [5.49, 2.229, 15.495], [5.701, 1.542, 8.007], [5.18, 1.828, 10.53], [2.374, 8.517, 9.474], [9.777, 0.232, 5.619], [9.332, 9.163, 10.761], [1.121, 2.605, 8.396], [0.251, 0.319, 13.919], [4.651, 5.591, 5.08], [5.046, 5.304, 8.234], [5.757, 1.38, 6.395], [10.069, 9.964, 9.541], [10.267, 6.33, 7.435], [10.295, 1.195, 15.143], [6.161, 8.542, 7.737], [0.676, 4.146, 8.24], [4.934, 7.513, 12.213], [8.3, 8.687, 6.068], [2.06, 7.514, 8.22], [2.782, 2.344, 6.004], [5.11, 10.108, 12.083], [6.246, 7.569, 5.294], [6.214, 5.723, 7.202], [9.611, 9.783, 13.337], [1.173, 9.622, 9.548], [9.517, 4.838, 11.296], [2.756, 3.814, 5.316], [6.211, 10.37, 5.92], [9.756, 1.012, 9.892], [10.495, 1.789, 7.555], [9.468, 9.701, 8.074], [2.093, 6.323, 5.91], [4.251, 1.66, 5.782], [3.867, 9.079, 9.116], [1.381, 2.314, 9.996], [6.221, 8.606, 10.231], [6.706, 8.83, 6.24], [8.045, 3.649, 5.936], [3.326, 7.351, 12.304], [1.248, 5.006, 13.938], [3.29, 5.213, 5.898], [7.356, 8.82, 12.526], [0.677, 1.209, 12.572], [4.824, 6.636, 9.14], [4.521, 1.046, 11.74], [5.501, 4.016, 9.103], [8.055, 0.801, 11.744], [2.215, 3.353, 12.266], [1.117, 7.121, 6.949], [8.664, 1.893, 10.694], [1.428, 1.684, 5.355], [7.371, 4.934, 5.108], [9.78, 4.975, 8.201], [1.702, 1.941, 11.542], [6.162, 5.963, 5.597], [6.855, 2.518, 5.959], [9.676, 9.382, 6.503], [8.59, 4.231, 7.376], [10.389, 1.69, 5.923], [5.255, 8.208, 9.005], [3.717, 4.89, 7.428], [0.492, 8.458, 6.258], [5.914, 8.738, 11.798], [9.273, 5.258, 9.726], [5.973, 2.481, 9.289], [8.59, 9.79, 12.085], [3.495, 9.075, 23.92], [3.73, 4.518, 18.239], [8.733, 3.359, 18.318], [3.446, 5.482, 20.253], [1.746, 2.674, 23.49], [1.746, 7.923, 23.488], [9.917, 2.212, 16.905], [6.998, 6.634, 23.857], [0.07, 0.071, 20.141], [3.495, 5.259, 22.39], [5.246, 7.922, 23.489], [0.322, 8.103, 20.206], [6.854, 2.901, 20.03], [3.346, 0.313, 20.142], [7.223, 5.582, 20.164], [10.5, 0.01, 22.389], [7.213, 8.096, 19.834], [8.712, 0.761, 18.158], [10.494, 3.825, 23.914], [5.245, 9.39, 22.1], [1.59, 1.83, 19.78], [5.091, 1.791, 19.632], [5.307, 7.244, 19.763], [1.407, 5.321, 16.091], [7.04, 4.413, 18.483], [9.326, 8.85, 18.629], [10.497, 6.636, 23.856], [3.497, 1.385, 23.863], [1.747, 4.139, 22.098], [7.324, 9.609, 18.338], [3.546, 9.674, 18.303], [8.748, 9.394, 22.097], [1.748, 1.412, 21.908], [8.749, 6.664, 21.902], [8.746, 2.672, 23.483], [10.497, 9.077, 23.914], [8.597, 1.92, 19.806], [6.993, 3.823, 23.91], [5.243, 1.411, 21.902], [6.997, 1.384, 23.853], [8.909, 6.903, 19.837], [1.823, 6.621, 19.841], [5.246, 6.662, 21.905], [6.705, 0.032, 16.436], [5.244, 2.673, 23.484], [8.745, 4.142, 22.095], [8.752, 1.414, 21.901], [10.496, 5.258, 22.388], [1.749, 6.661, 21.905], [6.996, 0.007, 22.388], [10.434, 2.673, 20.278], [3.496, 3.826, 23.916], [1.892, 5.826, 18.028], [6.995, 5.259, 22.388], [3.496, 0.008, 22.394], [1.048, 1.666, 17.909], [6.9, 1.15, 14.102], [4.672, 0.76, 18.03], [5.238, 5.87, 18.382], [0.006, 5.635, 20.288], [1.749, 9.387, 22.096], [8.747, 7.926, 23.485], [6.91, 0.312, 20.042], [3.496, 6.634, 23.86], [10.496, 1.384, 23.86], [5.244, 4.14, 22.094], [3.349, 8.033, 19.64], [6.997, 9.075, 23.913], [3.27, 2.946, 19.531], [1.451, 9.786, 14.407], [2.981, 5.73, 12.309], [8.884, 6.156, 17.957], [8.973, 6.471, 15.378], [0.169, 9.311, 19.245], [0.695, 5.128, 11.463], [7.1, 5.374, 16.552], [3.102, 4.414, 16.338], [5.35, 8.813, 18.406], [8.813, 5.6, 12.47], [0.088, 3.962, 16.311], [4.691, 1.964, 13.102], [3.139, 9.072, 16.136], [7.918, 2.292, 16.083], [1.742, 4.808, 12.55], [7.908, 4.898, 14.183], [1.335, 9.39, 18.298], [8.102, 6.554, 16.623], [2.218, 8.578, 15.044], [6.847, 1.324, 15.734], [5.371, 3.318, 18.13], [5.89, 2.411, 13.952], [1.327, 7.425, 15.466], [9.339, 6.969, 13.677], [2.985, 8.039, 13.741], [6.505, 3.68, 13.553], [7.525, 7.945, 16.882]]}, "structure_after_r2SCAN": {"cell_angstrom": [10.5, 10.5, 29.0], "elements": "O O O O O O O O O Si O O Si Si O Si Si Si O O O O O O O Si O O O O O Si O O O O O O O O O O Si Si Si O Si O O O Si O O O Si Si O O Si Si Si O Si O Si Si O O Si O Si Si O Hf O O Hf Hf Hf O O Hf Hf O O O O Hf O O O O Hf Hf Hf Hf Hf O O O O Hf Hf O O O Hf O Hf O O O Hf Hf O O Hf O O Hf O Hf O O O Hf Hf O O O O O O Hf O O O O O O O O O O O P O O O O O O O O O P Li O P P P O P O Li O O O", "tags": "011011101101010001010010001001110010000111001101111111010001000001001111211122121221111211221111112221122222122211212222221212211111221222121111111111111111111111111111", "positions_angstrom": [[2.528, 2.356, 7.622], [2.516, 7.919, 10.942], [9.339, 3.182, 11.332], [9.384, 2.866, 5.349], [2.898, 0.889, 11.42], [7.534, 2.43, 9.654], [5.394, 2.361, 15.317], [5.701, 1.542, 8.007], [5.189, 1.778, 10.513], [2.37, 8.546, 9.44], [9.777, 0.232, 5.619], [9.317, 9.125, 10.704], [1.121, 2.605, 8.396], [0.206, 0.288, 13.799], [4.651, 5.591, 5.08], [5.046, 5.304, 8.234], [5.757, 1.38, 6.395], [10.072, 9.965, 9.533], [10.267, 6.33, 7.435], [10.183, 1.179, 14.97], [6.161, 8.542, 7.737], [0.676, 4.146, 8.24], [4.925, 7.492, 12.143], [8.3, 8.687, 6.068], [2.06, 7.514, 8.22], [2.782, 2.344, 6.004], [5.05, 10.118, 12.129], [6.246, 7.569, 5.294], [6.214, 5.723, 7.202], [9.606, 9.7, 13.248], [1.176, 9.649, 9.511], [9.488, 4.825, 11.234], [2.756, 3.814, 5.316], [6.211, 10.37, 5.92], [9.76, 1.011, 9.862], [10.495, 1.789, 7.555], [9.468, 9.701, 8.074], [2.093, 6.323, 5.91], [4.251, 1.66, 5.782], [3.852, 9.109, 9.05], [1.358, 2.323, 9.968], [6.164, 8.701, 10.216], [6.706, 8.83, 6.24], [8.045, 3.649, 5.936], [3.322, 7.304, 12.208], [1.176, 5.163, 13.719], [3.29, 5.213, 5.898], [7.323, 8.804, 12.486], [0.603, 1.176, 12.452], [4.828, 6.651, 9.126], [4.456, 1.04, 11.714], [5.487, 4.01, 9.102], [8.05, 0.754, 11.672], [2.142, 3.339, 12.229], [1.117, 7.121, 6.949], [8.658, 1.877, 10.665], [1.428, 1.684, 5.355], [7.371, 4.934, 5.108], [9.78, 4.975, 8.201], [1.665, 1.921, 11.5], [6.162, 5.963, 5.597], [6.855, 2.518, 5.959], [9.676, 9.382, 6.503], [8.59, 4.231, 7.376], [10.389, 1.69, 5.923], [5.236, 8.231, 8.995], [3.717, 4.89, 7.428], [0.492, 8.458, 6.258], [5.865, 8.764, 11.794], [9.204, 5.258, 9.681], [5.967, 2.473, 9.296], [8.564, 9.748, 12.022], [3.38, 9.174, 23.578], [3.631, 4.618, 17.925], [8.625, 3.474, 18.012], [3.354, 5.597, 19.908], [1.631, 2.773, 23.148], [1.631, 8.022, 23.146], [9.829, 2.295, 16.658], [6.883, 6.733, 23.514], [-0.036, 0.174, 19.787], [3.38, 5.358, 22.047], [5.131, 8.021, 23.146], [0.201, 8.222, 19.87], [6.742, 3.048, 19.717], [3.242, 0.43, 19.801], [7.07, 5.718, 19.835], [10.384, 0.108, 22.047], [7.117, 8.229, 19.52], [8.592, 0.889, 17.851], [10.379, 3.924, 23.571], [5.13, 9.488, 21.758], [1.486, 1.933, 19.458], [4.999, 1.912, 19.318], [5.227, 7.313, 19.436], [1.282, 5.392, 15.848], [6.938, 4.537, 18.154], [9.224, 8.966, 18.254], [10.382, 6.734, 23.514], [3.382, 1.484, 23.52], [1.632, 4.237, 21.756], [7.19, 9.735, 18.022], [3.479, 9.772, 18.032], [8.633, 9.492, 21.754], [1.633, 1.511, 21.566], [8.634, 6.763, 21.56], [8.631, 2.771, 23.141], [10.382, 9.175, 23.572], [8.474, 2.047, 19.503], [6.878, 3.922, 23.567], [5.128, 1.509, 21.56], [6.882, 1.482, 23.511], [8.798, 7.034, 19.521], [1.724, 6.744, 19.522], [5.131, 6.76, 21.562], [6.682, 0.134, 16.04], [5.129, 2.772, 23.141], [8.63, 4.24, 21.753], [8.636, 1.512, 21.558], [10.38, 5.357, 22.046], [1.634, 6.759, 21.563], [6.881, 0.106, 22.045], [10.333, 2.785, 19.921], [3.381, 3.925, 23.574], [1.77, 5.886, 17.746], [6.88, 5.357, 22.046], [3.381, 0.107, 22.052], [0.999, 1.75, 17.574], [6.777, 1.422, 13.801], [4.702, 0.813, 17.739], [5.136, 5.981, 18.012], [-0.11, 5.765, 19.944], [1.634, 9.486, 21.754], [8.632, 8.024, 23.142], [6.811, 0.433, 19.735], [3.381, 6.732, 23.518], [10.381, 1.483, 23.518], [5.128, 4.239, 21.752], [3.261, 8.136, 19.326], [6.882, 9.173, 23.571], [3.167, 3.047, 19.201], [1.483, 9.843, 14.229], [2.989, 5.681, 12.111], [8.67, 6.226, 17.67], [8.909, 6.62, 15.138], [0.06, 9.416, 18.889], [0.679, 5.095, 11.272], [6.986, 5.466, 16.144], [2.978, 4.484, 16.03], [5.259, 8.882, 18.095], [8.788, 5.609, 12.385], [-0.037, 4.036, 16.001], [4.493, 2.074, 12.988], [3.132, 9.072, 15.933], [7.846, 2.454, 15.776], [1.712, 4.822, 12.381], [7.715, 5.052, 14.103], [1.244, 9.473, 17.962], [7.957, 6.667, 16.317], [2.168, 8.6, 14.881], [6.786, 1.477, 15.438], [5.269, 3.429, 17.812], [5.696, 2.627, 13.775], [1.205, 7.521, 15.305], [9.335, 7.029, 13.468], [2.92, 7.976, 13.617], [6.187, 3.94, 13.354], [7.354, 8.036, 16.578]]}, "run_times": ["melt and quench of 2 cells with the learned potential PET-MAD, 64 runs (168 atoms): 2,181 to 4,657 s each on 4 vCPUs (AMD EPYC, Intel Xeon).", "r²SCAN relaxation, 128 runs (168 atoms): 106 to 568 s each on 16 vCPUs (AMD EPYC, Intel Xeon).", "HSE06 single point, 4 runs (168 atoms): 390 to 736 s each on 16 vCPUs (AMD EPYC, Intel Xeon)."]}